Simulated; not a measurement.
{"formula": "PtGa2Al8", "space_group": "C2/m", "property": "orbital make-up of the electronic states", "method": {"name": "r²SCAN, with Löwdin's projections of the states", "program": "our DFT code", "known_error": "In our tests on 61 crystals, our DFT code and VASP agreed within 0.05 eV on a centre and 1 point on a share nine times in ten, but another choice of orbitals often changes a share by 10 to 60% of itself, and typically moves a centre by 0.1 eV, or by 0.3 for an early metal's d and 0.7 for a metal's p."}, "notes": ["Our DFT code projects the states on free atoms' orbitals, made orthogonal by Löwdin's method, and our own script averages over energy, so counts and shares are approximate.", "A shell's centre is the mean energy of the middle 80% of its filled states, over all its element's atoms, and its marks are the means around their 10% and 90% points. Its count includes its share of the bonds, so a formally empty shell has one too.", "Energies are from the Fermi level, and states are counted down to −12 eV, or −17 for Ga 4s, Ga 4p and Al 3p. A shell may have gaps between its marks, so its centre is a mean and needn't be a level. Weight in a distant band can pull a mark far out, and the centre too.", "Densities of states are of both spins, and are converged to about 5%, except beside narrow peaks and in dips. Those at the Fermi level are averaged over about 0.1 eV, so beside a steep edge they take in its tail.", "The rest of the states lies in shells that aren't named, such as most elements' outer s, or in no orbital, as between the atoms. Most metals' empty p shells aren't projected on, so their neighbours' counts and shares take in part of that weight.", "These states are calculated without spin–orbit coupling, which would split Pt 5d."], "values": {"filled_shells": {"Pt 5d": {"electrons_per_atom": 9.0, "centre_eV": -4.75, "lower_mark_eV": -6.2, "upper_mark_eV": -3.0}, "Ga 4s": {"electrons_per_atom": 1.1, "centre_eV": -6.31, "lower_mark_eV": -10.2, "upper_mark_eV": -1.5}, "Ga 4p": {"electrons_per_atom": 2.2, "centre_eV": -3.91, "lower_mark_eV": -8.3, "upper_mark_eV": -0.8}, "Al 3p": {"electrons_per_atom": 2.0, "centre_eV": -4.32, "lower_mark_eV": -9.0, "upper_mark_eV": -0.9}}, "states_at_the_fermi_level_per_eV_per_atom": 0.28, "mean_states_per_eV_per_atom_in_ranges_from_the_fermi_level": {"−1.5 to 0 eV": 0.33, "−0.3 to 0 eV": 0.27, "0 to 0.3 eV": 0.29, "0 to 1.5 eV": 0.33}, "shares_at_the_fermi_level_percent": {"Al 3p": 52, "Ga 4p": 16, "Ga 4s": 5, "Pt 5d": 3, "the rest": 24}, "states_at_the_fermi_level_per_eV_per_atom_of_its_element": {"Pt 5d": 0.081, "Ga 4s": 0.075, "Ga 4p": 0.25, "Al 3p": 0.2}}, "structure": {"cell": {"a": 15.749, "b": 4.443, "c": 5.467, "beta": 98.46}, "sites": [["Pt", "2a", 0, 0, 0], ["Ga", "4i", 0.3388, 0, 0.4651], ["Al", "4i", 0.1238, 0, 0.7667], ["Al", "4i", 0.1473, 0, 0.272], ["Al", "4i", 0.2928, 0, 0.9763], ["Al", "4i", 0.5025, 0, 0.7501]], "relaxed_in": "r²SCAN", "starting_structure": "a calculated one from the Alexandria database"}, "ground_state": {"method": "r²SCAN", "program": "our DFT code", "energy_above_hull_meV_per_atom": 137, "magnetic_order": "none"}, "notes_on_the_results": {"notes": ["Within 1.5 eV of the Fermi level the density of states, per eV and atom and averaged over about 0.1 eV, is highest (0.42) at the upper end of that range. Within 1.5 eV of the Fermi level it is lowest (0.26) at −0.10 eV."]}, "run_times": {"this_property": ["Our DFT code, r²SCAN single point with density of states (11 atoms, 448 k-points, 2,700-point k-mesh for the density of states): 29 s on 16 vCPUs (AMD EPYC)."]}}